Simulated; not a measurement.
{"formula": "TaNi3", "space_group": "I4/mmm", "property": "Raman spectrum", "method": {"name": "harmonic modes at Γ, from force constants by perturbation theory in r²SCAN", "program": "The DFT code, with our own scripts for the modes and their symmetries", "known_error": "In our tests on 8 metals, half of 23 measured Raman lines were met within 2.1%, but three were 13 to 15% off."}, "notes": ["The lines' areas aren't calculated.", "The k-points can move a metal's low modes far: in our tests a denser mesh raised one by half in one metal, and made a large imaginary one real in another.", "The values leave out spin–orbit coupling."], "caution": "Some of these results are doubtful; see the notes after them.", "values": {"lines_allowed_by_symmetry": 2, "strongest_line_cm-1": null, "strongest_line_percent_of_area": null, "strongest_line_efficiency_1e-9_per_cm_per_sr": null, "total_efficiency_1e-9_per_cm_per_sr": null, "lines": [{"frequency_cm-1": 221, "symmetry": "B1g", "kinetic_energy_and_motion": "Ni 100%"}, {"frequency_cm-1": 254, "symmetry": "Eg", "kinetic_energy_and_motion": "Ni 100%"}], "optical_modes_by_where_symmetry_allows_them": {"Raman": "B1g + Eg", "infrared": "2A2u + 2Eu"}}, "structure": {"cell": {"a": 3.599, "c": 7.416}, "sites": [["Ta", "2a", 0, 0, 0], ["Ni", "2b", 0, 0, 0.5], ["Ni", "4d", 0, 0.5, 0.25]], "relaxed_in": "r²SCAN", "starting_structure": "a measured one from the Crystallography Open Database"}, "ground_state": {"method": "r²SCAN", "program": "dft", "energy_above_hull_meV_per_atom": 0, "magnetic_order": "none"}, "notes_on_the_results": {"notes": ["In r²SCAN the crystal has no gap, so any laser would be in resonance.", "A separate calculation of its harmonic spectrum, by frozen waves, found no imaginary mode at its own wavevectors."]}, "run_times": {"this_property": ["r²SCAN DFPT Γ-point phonons with their ground state (4 atoms, 4,500 k-points): 3.4 min on 16 vCPUs (AMD EPYC)."]}}